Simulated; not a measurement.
{"formula": "MgRhCu2", "space_group": "F-43m", "property": "relaxed structure and formation energy", "method": {"name": "r²SCAN", "program": "dft", "known_error": "On alloys and other crystals with few anions or none in our tests, it missed measured formation enthalpies by 0.05 eV per atom and volumes by 1.5% on average. Its competing phases and elements may have used any of our builds. Put on one zero, their energies agreed within 0.13 meV per atom in nine of ten, but about one magnetic run in fifty ended in another state."}, "notes": ["A learned potential took the relaxation's first steps, and DFT finished it. No distortion of lower symmetry was looked for, except any that an order of spins or orbitals brings, so the crystal may be unstable against one.", "The hull is built from a list of measured and predicted phases of these elements, in the same method. Most of those were relaxed by a learned potential and then loosely by DFT, which in a few left the potential's cell as it was.", "In our tests the cohesive energies of 22 transition metals missed by 0.4 eV per atom on average, and a compound carries its elements' errors in proportion.", "The states at the Fermi level are averaged over about 0.1 eV.", "A label such as Cu1 counts that element's sites, in the structure's order.", "The formation energy is relative to hcp Mg, fcc Rh and fcc Cu.", "Our list of phases has no other structure of this formula, so none was compared."], "structure": {"cell": {"a": 5.961}, "sites": [["Mg", "4a", 0, 0, 0], ["Rh", "4c", 0.25, 0.25, 0.25], ["Cu", "4b", 0.5, 0.5, 0.5], ["Cu", "4d", 0.75, 0.75, 0.75]], "relaxed_in": "r²SCAN", "before_relaxation": {"source": "a calculated one from the Alexandria database", "space_group": "F-43m", "cell": {"a": 6.035}, "sites": [["Mg", "4a", 0, 0, 0], ["Rh", "4c", 0.25, 0.25, 0.25], ["Cu", "4b", 0.5, 0.5, 0.5], ["Cu", "4d", 0.75, 0.75, 0.75]]}}, "values": {"formation_energy_eV_per_atom": -0.143, "energy_above_hull_meV_per_atom": 90, "cohesive_energy_eV_per_atom": 3.88, "band_gap_eV": 0.0, "states_at_fermi_level_per_eV_per_atom": 0.23, "unenhanced_sommerfeld_coefficient_mJ_per_K2_per_mol_of_atoms": 0.55, "density_g_per_cm3": 7.97, "volume_Å3_per_atom": 13.24, "magnetic_order": "none", "dimensions_of_bonding": 3, "is_polar": false, "nearest_neighbours_Å": {"Mg–Cu": 2.58, "Mg–Rh": 2.58, "Rh–Cu": 2.58}, "neighbours": {"Mg": "4 Rh at 2.58 Å and 10 Cu (4 at 2.58 and 6 at 2.98 Å)", "Rh": "10 Cu (4 at 2.58 and 6 at 2.98 Å) and 4 Mg at 2.58 Å", "Cu1": "4 Rh at 2.58 Å, 4 Cu at 2.58 Å and 6 Mg at 2.98 Å", "Cu2": "4 Mg at 2.58 Å, 4 Cu at 2.58 Å and 6 Rh at 2.98 Å"}, "lowest_mixture_of_other_formulas": [{"formula": "MgRh", "space_group": "Pm-3m", "share_of_atoms": 0.5, "formation_energy_eV_per_atom": -0.467, "structure_is_from": "the Materials Project"}, {"formula": "Cu", "share_of_atoms": 0.5}], "energy_above_that_mixture_meV_per_atom": 90}, "notes_on_the_results": {"notes": ["No lower state came from starting with parallel spins."]}, "run_times": {"relaxation_and_ground_state": ["The learned potential PET-MAD, first guess at the structure, which DFT may not use (4 atoms): 11 s on 4 vCPUs (Intel Xeon).", "r²SCAN single point, 4 runs (4 atoms): from 6 s (9×9×9 k-mesh, light settings) to 9 s (6×6×6 k-mesh, spin-polarised) on 4 vCPUs (Intel Xeon), summing to 29 s.", "r²SCAN relaxation, 2 runs (4 atoms, 5 steps): 8 s (9×9×9 k-mesh) and 26 s (16×16×16 k-mesh) on 4 vCPUs (Intel Xeon).", "r²SCAN single point with band energies (4 atoms, 1,024 k-points, bands at 145 k-points): 13 s on 4 vCPUs (Intel Xeon).", "Together these used 5.8 vCPU-minutes."]}}